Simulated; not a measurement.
{"reaction": "[Ga(H₂O)₆]³⁺ + C₃H₄N₂ ⇌ [Ga(C₃H₄N₂)(H₂O)₅]³⁺ + H₂O", "what": "Binding of C₃H₄N₂, to give Ga(III) with 1 × imidazole, at a net charge of +3", "ligand": {"name": "imidazole", "as_a_neutral_molecule": "C₃H₄N₂", "SMILES_without_its_movable_protons,_and_with_its_donors_numbered": "c1c[n-:1]c[n:2]1"}, "about": "An equilibrium in water at 25 °C and infinite dilution, of the sort that decides what wet etches, cleans and polishes dissolve and keep in solution. A complex here has one central atom, and is given in its lowest form found, with whatever number of bound waters that has. Ions and ligands are crossed to fill series, so many of these species would really precipitate, polymerise or react further, or form too slowly to be seen, and none of that is considered.", "series": ["Binding of C₃H₄N₂, to give M(III) with 1 × imidazole, at a net charge of +3", "Binding of L, with a charge of 0, to give Ga(III) with 1 × L, at a net charge of +3", "Binding of C₃H₄N₂, to give Ga(III) with n × imidazole, at a net charge of +3"], "method": {"solvent": "There are two models of the water, both inside a continuum. The fuller one gives each solute 12 explicit outer waters, beyond any that are bound to its centre. The other has no outer waters. The continuum has no hydrogen bonds, and hydrates small or highly charged ions too weakly, so without outer waters a reaction that neutralises charge is often too favourable by many powers of ten.", "structures": "The learned potential OrbMol-v2, with a cheap continuum and corrections from DFT, searched the number of bound waters, the donors, the protons' places, the shape and the conformation. The lowest forms were then relaxed in B3LYP-D4 by PySCF, in C-PCM water with SMD's radii, with def2-SVP on H to F, def2-TZVP on heavier atoms (less the main groups' f functions), and diffuse functions on N, chalcogens and halogens. They were ranked by their free energy in ωB97M-V, the main method, less 8 kJ/mol for each bound water, which is our estimate of its gain from outer waters. The lowest was given outer waters, as were any close second and any likely form with one or two more bound waters, which may last only among outer ones. The lowest of those was then taken, by that method and the potential's vibrations, or by DFT's own where those were in doubt. It's used in every method. The model with no outer waters uses the form from which that cluster was begun, which needn't be its own lowest. Except under its clusters, a species is described below as it is with no outer waters.", "outer_waters": "The learned potential searched about 250 arrangements of the outer waters on that form, and B3LYP-D4 relaxed the whole of the likeliest cluster in which the solute keeps its protons and ligands. Its vibrations are from one-sided differences of DFT's forces, less the potential's estimate of their anharmonic error. A solute X has the chemical potential of X(H₂O)₁₂, less that of (H₂O)₁₂ at a twelfth of the liquid's concentration. One minimum so stands for the liquid's many arrangements. Bound waters may come off as it relaxes, which leaves more than 12 outer ones, and those further ones are subtracted at water's own chemical potential. The solute's conformation isn't searched again among the waters, so it may keep an inner hydrogen bond that they would really open. A free ligand, or an ion with only water's ligands, usually has the mean of two or three independent searches. Any CCSD(T) value with outer waters is ωB97M-V's, plus what CCSD(T) changes in the reaction without them, in which each proton is for this counted as H₃O⁺ less H₂O. There is none if a species has another form among the waters.", "free_energies": "All methods share the terms for nuclear motion: a rigid rotor with B3LYP-D4's unscaled harmonic vibrations, from differences of its forces, with Grimme's free-rotor entropy for modes under about 100 cm⁻¹. Small imaginary wavenumbers, which waters' nearly free turns often give, count as real. The terms include the spin's multiplicity and the symmetry number, which for a complex and its clusters is that of its donors on the nearest ideal polyhedron, halved if it's chiral and its ligand isn't. A linear complex has the whole molecule's, if that is larger. Other forms, conformers and orbital degeneracy aren't counted. Solutes are at 1 mol/L, and water is the pure liquid.", "energies": "Final energies are single points by PySCF, in the def2-TZVPD basis with density fitting, in SMD's continuum of water at 25 °C, with SMD18's radii for Br and I and at least 2 Å for each metal. Elements past Kr have def2's scalar-relativistic core potentials, and there is no other relativity, no spin–orbit coupling and no counterpoise correction. The second continuum is C-PCM, with 1.2 times the van der Waals radii (1.32 Å for H, and at least 2.4 Å for metals) and no surface tensions. The values in a vacuum are on the same structures. There most ions with two or more negative charges don't bind their last electrons, which only the basis holds in. CCSD(T) is a composite estimate of its basis limit in a vacuum, with ωB97M-V's solvation energy added: Hartree–Fock in quadruple zeta, MP2's correlation extrapolated from triple and quadruple zeta (both by PySCF), and Psi4's DLPNO-CCSD(T) less its local MP2 in triple zeta, with its normal cut-offs, but for a tight one on pairs and looser ones on triples. The bases are jun-cc-pV(n+d)Z for H, B to F and Al to Cl, cc-pwCVnZ for the d block, and aug-cc-pwCVnZ less its highest diffuse shell for the heavier p block, with core potentials from Cu on. The d block's outer cores and the heavier p block's d shells are correlated, and other cores are frozen. On 14 small reactions of ours, the local approximation was 0.014 eV (0.6% of their mean size) from canonical CCSD(T) on average, and at most 0.04 eV (3%), and bound every complex a little too weakly.", "water": "With outer waters, a water molecule's chemical potential is the step from (H₂O)₁₂ to (H₂O)₁₃, by the means of about 16 searches of each. Without them, it's that of one molecule in the continuum, at 55.34 mol/L.", "properties": "Charges, spins and Wiberg's bond orders are of ωB97M-V's orbitals in SMD, in intrinsic atomic orbitals that are built on the free atoms' Hartree–Fock orbitals. The frontier levels are that calculation's too, where the lowest empty one is often a diffuse state, and the dipole is about the centre of mass.", "tests": "Of 464 species that were searched again with twice the starts, 13 came out over 14 kJ/mol lower with outer waters, which is 2.5 powers of ten in a constant, and 13 as much higher. The largest fall was 25 kJ/mol. Of 925 searches of outer waters on ions that had several, 1 ended over 25 kJ/mol above their middle one, or the lower of two. Such a stray is left out, but wouldn't be noticed in a complex with a ligand, which nearly always has only one. In 189 reactions with no outer waters, ωB97M-V/def2-QZVPPD was 2.9 kJ/mol from the main method on average (4.2% of their free energies' mean size). In 189 reactions with no outer waters, ωB97M-V by Psi4 was 0.9 kJ/mol from the main method on average (1.3% of their free energies' mean size).", "runs": "The runs below include those on rival forms, whose warnings needn't apply to the forms that are used."}, "results": [{"model": "with 12 outer waters", "equation": "[Ga(H₂O)₆]³⁺ + C₃H₄N₂ ⇌ [Ga(C₃H₄N₂)(H₂O)₅]³⁺ + H₂O", "known_error": "Against 553 binding constants that were measured, or follow from measured constants, ωB97M-V's values with 12 outer waters were 2.5 powers of ten off on average (50% of their mean size), with a mean error of +1.8. The other methods' average misses were: PBE0-D3(BJ) 3.3, r²SCAN-D4 2.9, CCSD(T) 2.5 (on 131). Between like-charged cases that differ only in the ion or the ligand, the 2741 changes were off by 67% of their measured mean size, and 92% of the 1754 of a power of ten or more had the right sign. Within one oxidation state, the 2708 changes were off by 67% of their measured mean size, and 92% of the 1736 of a power of ten or more had the right sign. The check of ωB97M-V, whose marks were 2 powers of ten, 50% and 85%, was missed. For the 270 with a ligand that we class, like this one, as binding by one donor, the mean error was +0.3, with a standard deviation of 1.9. For the 7 with this ion, the mean error was +3.3, with a standard deviation of 3.2. For the 24 with this ligand, the mean error was +1.0, with a standard deviation of 1.2. Too few have this case's charges to give an error for those.", "scatter": "Independent searches of one solute's outer waters scatter by about 6 kJ/mol, which here is a standard deviation of about 1.3 in the value.", "log₁₀ K of binding": {"ωB97M-V": 4.7, "PBE0-D3(BJ)": 4.7, "r²SCAN-D4": 3.5, "CCSD(T)": 5.1}, "agreement": "The 4 methods agree in sign, and span 1.6, or 34% of ωB97M-V's value. They share the structures and the model of the water, whose errors aren't in that spread."}, {"model": "with no outer waters", "equation": "[Ga(H₂O)₆]³⁺ + C₃H₄N₂ ⇌ [Ga(C₃H₄N₂)(H₂O)₅]³⁺ + H₂O", "known_error": "Against 553 binding constants that were measured, or follow from measured constants, ωB97M-V's values with no outer waters were 9.3 powers of ten off on average (185% of their mean size), with a mean error of +9.3. The other methods' average misses were: PBE0-D3(BJ) 10.0, r²SCAN-D4 10.1, LC-ωPBE-D3(BJ) 10.4, CCSD(T) 9.1 (on 188). Between like-charged cases that differ only in the ion or the ligand, the 2741 changes were off by 121% of their measured mean size, and 93% of the 1754 of a power of ten or more had the right sign. Within one oxidation state, the 2708 changes were off by 120% of their measured mean size, and 93% of the 1736 of a power of ten or more had the right sign. The check of ωB97M-V, whose marks were 2 powers of ten, 50% and 85%, was missed. For the 270 with a ligand that we class, like this one, as binding by one donor, the mean error was +6.9, with a standard deviation of 5.1. For the 7 with this ion, the mean error was +16.2, with a standard deviation of 8.6. For the 24 with this ligand, the mean error was +1.2, with a standard deviation of 1.1. Too few have this case's charges to give an error for those.", "log₁₀ K of binding": {"ωB97M-V": 6.3, "PBE0-D3(BJ)": 6.8, "r²SCAN-D4": 5.9, "LC-ωPBE-D3(BJ)": 7.5, "CCSD(T)": 6.8}, "agreement": "The 5 methods agree in sign, and span 1.6, or 25% of ωB97M-V's value. They share the structures and the model of the water, whose errors aren't in that spread.", "in_another_continuum": {"ωB97M-V in C-PCM": 10.4}}], "free_energy's_parts_kJ_per_mol": {"ωB97M-V energy in a vacuum": -253.2, "ωB97M-V SMD solvation": 201.3, "B3LYP-D4 nuclear motion, with spin and symmetry": 15.8, "total with no outer waters": -36.1, "ωB97M-V change to the model with outer waters": 9.6, "total with 12 outer waters": -26.5}, "species": [{"species": "[Ga(H₂O)₆]³⁺", "spin": "singlet", "coordination_number": 6, "shape": "octahedral", "bonds_to_the_centre": [{"donor": "H₂O", "B3LYP-D4_lengths_Å": [1.991, 1.992, 1.993, 1.997, 1.997, 1.997], "ωB97M-V_bond_orders": [0.4, 0.4, 0.4, 0.41, 0.41, 0.41]}], "ωB97M-V_charges_e": {"Ga": 1.45, "H₂O, on average": 0.26}, "most_positive_proton": {"on": "O", "ωB97M-V_charge_e": 0.459, "B3LYP-D4_bond_length_Å": 0.974}, "ωB97M-V_levels_eV": {"highest filled": -13.334, "lowest empty": 0.024}, "ωB97M-V_dipole_D": 5.44, "ωB97M-V_SMD_solvation_energy_kJ_per_mol": -2002.0, "CCSD_T1_diagnostic": 0.0099, "B3LYP-D4_zero_point_energy_kJ_per_mol": 399.4, "symmetry_number": 24, "searched": {"relaxations by the learned potential": 264, "constitutions ranked by DFT": 7, "forms that DFT began to relax": 4}, "its_clusters_with_outer_waters": [{"hydrogen_bonds_given_to_the_outer_waters": 12, "hydrogen_bonds_taken_from_them": 1, "ωB97M-V_charge_on_them_e": 1.03, "B3LYP-D4_bonds_to_the_centre_Å": {"H₂O": [1.981, 1.985, 1.989, 1.994, 2.031, 2.034]}, "ωB97M-V_chemical_potential_less_that_with_no_outer_waters_kJ_per_mol": -91.6}, {"hydrogen_bonds_given_to_the_outer_waters": 12, "hydrogen_bonds_taken_from_them": 2, "ωB97M-V_charge_on_them_e": 1.04, "B3LYP-D4_bonds_to_the_centre_Å": {"H₂O": [1.981, 1.982, 1.991, 1.997, 2.013, 2.026]}, "ωB97M-V_chemical_potential_less_that_with_no_outer_waters_kJ_per_mol": -92.7}, {"hydrogen_bonds_given_to_the_outer_waters": 12, "hydrogen_bonds_taken_from_them": 1, "ωB97M-V_charge_on_them_e": 1.04, "B3LYP-D4_bonds_to_the_centre_Å": {"H₂O": [1.988, 1.988, 1.991, 1.993, 2.008, 2.031]}, "ωB97M-V_chemical_potential_less_that_with_no_outer_waters_kJ_per_mol": -103.5}]}, {"species": "C₃H₄N₂", "spin": "singlet", "the_ligands'_movable_protons_are_on": {"ring N": 1}, "most_positive_proton": {"on": "N", "ωB97M-V_charge_e": 0.364, "B3LYP-D4_bond_length_Å": 1.018}, "ωB97M-V_most_negative_donor's_charge_e": -0.49, "ωB97M-V_levels_eV": {"highest filled": -8.855, "lowest empty": 1.302}, "ωB97M-V_dipole_D": 5.42, "ωB97M-V_SMD_solvation_energy_kJ_per_mol": -39.2, "CCSD_T1_diagnostic": 0.0121, "B3LYP-D4_zero_point_energy_kJ_per_mol": 186.9, "symmetry_number": 1, "searched": {"relaxations by the learned potential": 132, "constitutions ranked by DFT": 1, "forms that DFT began to relax": 1}, "its_clusters_with_outer_waters": [{"hydrogen_bonds_given_to_the_outer_waters": 1, "hydrogen_bonds_taken_from_them": 1, "ωB97M-V_charge_on_them_e": -0.06, "ωB97M-V_chemical_potential_less_that_with_no_outer_waters_kJ_per_mol": 12.3}, {"hydrogen_bonds_given_to_the_outer_waters": 1, "hydrogen_bonds_taken_from_them": 2, "ωB97M-V_charge_on_them_e": -0.07, "ωB97M-V_chemical_potential_less_that_with_no_outer_waters_kJ_per_mol": 14.3}, {"hydrogen_bonds_given_to_the_outer_waters": 1, "hydrogen_bonds_taken_from_them": 2, "ωB97M-V_charge_on_them_e": -0.08, "ωB97M-V_chemical_potential_less_that_with_no_outer_waters_kJ_per_mol": 11.4}]}, {"species": "[Ga(C₃H₄N₂)(H₂O)₅]³⁺", "spin": "singlet", "coordination_number": 6, "shape": "octahedral", "opposite_each_other": ["H₂O and H₂O", "H₂O and H₂O", "H₂O and ring N of C₃H₄N₂"], "bonds_to_the_centre": [{"donor": "ring N of C₃H₄N₂", "B3LYP-D4_lengths_Å": [1.976], "ωB97M-V_bond_orders": [0.51]}, {"donor": "H₂O", "B3LYP-D4_lengths_Å": [2.014, 2.017, 2.02, 2.021, 2.033], "ωB97M-V_bond_orders": [0.39, 0.39, 0.39, 0.39, 0.39]}], "ωB97M-V_charges_e": {"Ga": 1.38, "C₃H₄N₂": 0.37, "H₂O, on average": 0.25}, "the_ligands'_movable_protons_are_on": {"ring N": 1}, "most_positive_proton": {"on": "O", "ωB97M-V_charge_e": 0.456, "B3LYP-D4_bond_length_Å": 0.974}, "ωB97M-V_levels_eV": {"highest filled": -9.725, "lowest empty": 0.16}, "ωB97M-V_dipole_D": 10.08, "ωB97M-V_SMD_solvation_energy_kJ_per_mol": -1809.1, "CCSD_T1_diagnostic": 0.0111, "B3LYP-D4_zero_point_energy_kJ_per_mol": 527.5, "symmetry_number": 4, "searched": {"relaxations by the learned potential": 528, "constitutions ranked by DFT": 12, "forms that DFT began to relax": 6}, "B3LYP-D4_harmonic_wavenumbers_cm⁻¹": "16i 69 88 107 123 137 140 160 161 166 180 202 205 213 229 240 252 267 335 360 400 406 419 458 468 474 488 502 625 656 702 735 741 749 754 755 767 879 901 932 974 1078 1103 1140 1214 1284 1368 1464 1550 1587 1588 1590 1592 1600 1606 3288 3302 3307 3585 3711 3712 3714 3716 3720 3786 3786 3787 3787 3789", "B3LYP-D4_atoms_Å": "Ga 0.000 0.000 0.000; C 2.971 2.906 0.106; C 1.906 2.287 -0.489; N 1.500 1.243 0.330; C 2.304 1.234 1.396; N 3.197 2.225 1.282; H 3.577 3.755 -0.199; H 1.409 2.506 -1.428; H 2.254 0.540 2.230; O -0.396 0.769 -1.825; O -1.342 1.250 0.851; O 1.208 -1.387 -0.830; O 0.243 -0.924 1.773; O -1.518 -1.312 -0.327; H -2.188 -1.056 -0.986; H 0.787 -2.080 -1.369; H -1.176 2.207 0.782; H -0.452 -0.784 2.441; H -1.235 1.253 -1.925; H 3.926 2.433 1.965; H 1.975 -1.063 -1.334; H 0.428 -1.879 1.748; H -0.328 0.162 -2.584; H -2.000 -1.635 0.455; H -2.280 1.109 0.627", "its_clusters_with_outer_waters": [{"hydrogen_bonds_given_to_the_outer_waters": 11, "hydrogen_bonds_taken_from_them": 0, "ωB97M-V_charge_on_them_e": 0.92, "B3LYP-D4_bonds_to_the_centre_Å": {"ring N of C₃H₄N₂": [2.006], "H₂O": [1.987, 2.011, 2.018, 2.028, 2.043]}, "ωB97M-V_chemical_potential_less_that_with_no_outer_waters_kJ_per_mol": -82.7}], "the_first_cluster's_B3LYP-D4_atoms_Å": "Ga 0.000 0.000 0.000; C 3.764 1.724 -0.620; C 2.672 1.010 -1.039; N 1.779 0.927 0.014; C 2.321 1.577 1.043; N 3.518 2.068 0.691; H 4.678 2.012 -1.132; H 2.466 0.556 -2.003; H 1.873 1.698 2.026; O -0.417 0.808 -1.802; O -0.797 1.505 1.024; O 0.847 -1.601 -0.944; O 0.380 -0.903 1.776; O -1.754 -0.973 -0.146; H -2.583 -0.427 -0.218; H 0.712 -2.443 -0.438; H -0.818 2.410 0.601; H -0.385 -0.864 2.420; H -1.236 1.374 -1.859; H 4.150 2.615 1.308; H 0.491 -1.724 -1.862; H 0.570 -1.865 1.662; H -0.464 0.122 -2.518; H -1.939 -1.735 0.476; H -1.673 1.372 1.480; O -2.527 2.449 -1.764; H -2.079 3.135 -1.208; H -2.811 2.892 -2.578; O -2.162 -2.982 1.543; H -2.157 -2.440 2.361; H -3.024 -3.464 1.511; O 0.417 -3.482 0.915; H 0.848 -4.315 1.161; H -0.541 -3.559 1.147; O -1.005 3.910 -0.072; H -1.367 4.577 0.569; H -0.205 4.303 -0.454; O 5.299 3.557 2.299; H 4.910 4.343 2.715; H 5.674 3.051 3.038; O -0.200 -1.332 -3.397; H -0.968 -1.840 -3.698; H 0.424 -1.274 -4.167; O -2.026 5.693 1.692; H -2.988 5.786 1.611; H -1.883 5.428 2.615; O -1.766 -0.945 3.363; H -1.688 -0.871 4.326; H -2.353 -0.207 3.069; O 1.604 -1.072 -5.399; H 1.241 -0.694 -6.216; H 2.010 -1.909 -5.677; O -3.163 1.095 2.198; H -3.662 0.942 1.359; H -3.586 1.844 2.644; O -3.920 0.607 -0.343; H -4.738 0.296 -0.759; H -3.563 1.332 -0.914; O -4.560 -4.306 1.428; H -4.977 -4.242 0.554; H -4.479 -5.260 1.589"}], "run_times": ["a search by a learned potential (OrbMol-v2, with a cheap continuum), with single points by B3LYP-D4 in C-PCM water in PySCF, 4 runs (3 to 25 atoms): 18 to 342 s each on 8 vCPUs (AMD EPYC).", "relaxation of the likeliest forms by B3LYP-D4 in C-PCM water, in PySCF, 2 runs (19 to 25 atoms): 287 to 608 s each on 8 vCPUs (AMD EPYC).", "a search by a learned potential (OrbMol-v2, with a cheap continuum), with single points and forces by B3LYP-D4 in C-PCM water in PySCF, 3 runs (22 to 25 atoms): 124 to 459 s each on 8 vCPUs (AMD EPYC, Intel Xeon).", "relaxation of the likeliest forms by B3LYP-D4 in C-PCM water, in PySCF, 2 runs (3 to 9 atoms): 17 to 33 s each on 4 vCPUs (AMD EPYC).", "vibrations by B3LYP-D4 in C-PCM water, in PySCF, 2 runs (3 to 9 atoms): 5 to 77 s each on 4 vCPUs (AMD EPYC).", "def2-TZVPD single points in PySCF, in four functionals in SMD water, and in ωB97M-V also in C-PCM and a vacuum, 7 runs (3 to 25 atoms): 11 to 902 s each on 4 vCPUs (AMD EPYC, Intel Xeon).", "vibrations by B3LYP-D4 in C-PCM water, in PySCF, 2 runs (19 to 25 atoms): 291 to 993 s each on 16 vCPUs (Intel Xeon).", "a search of outer waters by a learned potential (OrbMol-v2, with a cheap continuum), 7 runs (45 to 61 atoms): 715 to 1,352 s each on 32 vCPUs (AMD EPYC, Intel Xeon).", "relaxation with outer waters by B3LYP-D4 in C-PCM water, in PySCF, 7 runs (45 to 61 atoms): 362 to 1,163 s each on 16 vCPUs (AMD EPYC, Intel Xeon).", "vibrations with outer waters by B3LYP-D4 in C-PCM water, in PySCF, 12 runs (45 to 61 atoms): 1,220 to 2,747 s each on 32 vCPUs (AMD EPYC, Intel Xeon).", "def2-TZVPD single points in PySCF, in three functionals in SMD water, 6 runs (45 to 55 atoms): 519 to 1,044 s each on 16 vCPUs (AMD EPYC, Intel Xeon).", "def2-TZVPD single points in PySCF, in three functionals in SMD water (61 atoms): 854 s on 32 vCPUs (AMD EPYC)."]}